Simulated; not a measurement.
{"formula": "BiGa3(BO3)4", "space_group": "R32", "property": "second-order optical susceptibility", "method": {"name": "r²SCAN perturbation theory to third order, for the electrons at low frequency with the ions held", "program": "The DFT code, with our own scripts for the figures over directions", "known_error": "In our tests on 17 crystals with gaps over 1.5 eV in r²SCAN, a main entry was typically 15% from the one measured with infrared light and at worst 3 times it, in NaNO₂, and small entries were far rougher."}, "notes": ["The response has local fields but no excitons, and keeps r²SCAN's own gap, which is about 4.8 eV on its k-mesh, though a mesh can miss the band edges.", "d is half of χ⁽²⁾, in Voigt's notation with x along a and z along c. Symmetry, and Kleinman's at low frequency, gives the entries that aren't listed, and all change sign in the inverted crystal.", "A powder's d is Kurtz and Perry's root mean square over orientations, which ignores phase matching. The largest d is a size, without its sign.", "Miller's ratio is the powder's d over the cube of the mean linear susceptibility.", "The tests that give the known error had no compound of Bi.", "The values leave out spin–orbit coupling.", "The remaining notes are on the crystal's structure and ground state.", "With spin–orbit coupling a gap in r²SCAN is usually too narrow, so it needn't be nearer the real one than the gap without."], "values": {"powder_d_pm_per_V": 2.53, "largest_d_with_pump_and_harmonic_polarised_alike_pm_per_V": 3.67, "light_polarised_for_that_d": "along a", "d_pm_per_V": {"d11": 3.67}, "refractive_indices_for_light_polarised": {"across c": 1.958, "along c": 1.859}, "miller_ratio_pm_per_V": 0.127}, "structure": {"cell": {"a": 9.512, "c": 7.479}, "sites": [["Bi", "3a", 0, 0, 0], ["Ga", "9d", 0.5529, 0, 0], ["B", "3b", 0, 0, 0.5], ["B", "9e", 0.4455, 0, 0.5], ["O", "9e", 0.5905, 0, 0.5], ["O", "9e", 0.8545, 0, 0.5], ["O", "18f", 0.0285, 0.2165, 0.1867]], "relaxed_in": "r²SCAN", "starting_structure": "a calculated one from the Alexandria database"}, "ground_state": {"method": "r²SCAN", "program": "dft", "energy_above_hull_meV_per_atom": 8, "magnetic_order": "none"}, "notes_on_the_results": {"notes": ["The remaining notes are on the crystal's structure and ground state.", "Without spin–orbit coupling, a wide gap in r²SCAN of an oxide of Bi is typically within about 10% of the measured edge of absorption."]}, "run_times": {"this_property": ["r²SCAN DFPT Raman tensors and χ⁽²⁾ with their ground state (20 atoms, 3×3×3 k-mesh, further k-points of its own for the field's response): 34 s on 16 vCPUs (AMD EPYC)."]}}